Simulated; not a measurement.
{"formula": "Fe3Al2Si3", "space_group": "P-1", "property": "Seebeck coefficient against doping and temperature", "of": {"carriers": "holes"}, "method": {"name": "Boltzmann equation at a constant relaxation time, on r²SCAN's bands with spin–orbit coupling", "program": "The DFT code and BoltzTraP2 26.3.1", "known_error": "In our tests on 18 doped crystals with gaps under 1 eV in r²SCAN, it missed 76 measured coefficients by 24 μV/K in the median, and nine in ten by under 100."}, "notes": ["In an intermetallic compound of a transition metal, HSE06 can make the gap far too wide.", "The undoped values hang on the gap, and the coefficient above all on the assumption that electrons and holes have the same relaxation time. At 300 K they hold only for a perfect crystal, since a real one's defects can outnumber so few carriers.", "Each mass is that of one parabolic band with as many holes and the same conductivity or Seebeck coefficient. Those are of the holes alone, and count the undoped crystal's own among them.", "The values without an axis are for grains of all orientations side by side. In so low a symmetry the axes are the conductivity's principal ones, which are found anew at each doping and temperature.", "While one sign of carrier conducts, the coefficient depends on how the relaxation time changes with energy, and not on its length. The second set of values has scattering in proportion to the density of states, which in doped crystals missed measurements by more, nearly always falling short, and sometimes had the wrong sign.", "The highest power factor is sought among the dopings of 10¹⁷ to 10²¹ per cm³ that give the coefficient the carriers' own sign, and leave the Fermi level within 0.5 eV of the gap.", "Doping only moves the Fermi level in the static crystal's bands, which is crude at 10²¹ per cm³. Phonon drag and polarons are left out, and whether the crystal can be so doped or so heated isn't calculated.", "The remaining notes are on the crystal's structure and ground state.", "In an intermetallic compound, boride, carbide or silicide of a transition metal, the gap in r²SCAN can be too wide as well as too narrow."], "caution": "Some of these results are doubtful; see the notes after them.", "values": {"net_doping_per_cm3": [1e+18, 1e+19, 1e+20, 1e+21], "seebeck_coefficient_microvolt_per_K": {"300 K": [533, 338, 159, 45], "600 K": [299, 346, 242, 88], "900 K": [193, 202, 236, 123]}, "seebeck_coefficient_with_scattering_by_density_of_states_microvolt_per_K": {"300 K": [462, 268, 101, -16], "600 K": [360, 327, 174, 13], "900 K": [244, 240, 200, 48]}, "seebeck_coefficient_by_axis_microvolt_per_K": {"best conducting": {"300 K": [528, 332, 154, 54], "600 K": [364, 372, 235, 99], "900 K": [233, 240, 258, 133]}, "second": {"300 K": [539, 344, 166, 32], "600 K": [351, 368, 248, 74], "900 K": [247, 250, 243, 112]}, "third": {"300 K": [531, 337, 158, 48], "600 K": [108, 255, 247, 87], "900 K": [50, 69, 182, 119]}}, "conductivity_over_relaxation_time_1e18_per_ohm_m_s": {"300 K": [0.041, 0.4, 3.7, 23], "600 K": [0.3, 0.46, 2.9, 19], "900 K": [1.7, 1.7, 2.8, 15]}, "conductivity_over_relaxation_time_by_axis_1e18_per_ohm_m_s": {"best conducting": {"300 K": [0.055, 0.54, 5.0, 30], "600 K": [0.35, 0.57, 3.6, 26], "900 K": [2.0, 2.1, 3.5, 20]}, "second": {"300 K": [0.045, 0.45, 4.2, 26], "600 K": [0.35, 0.54, 3.5, 21], "900 K": [1.7, 1.8, 3.1, 16]}, "third": {"300 K": [0.022, 0.22, 2.0, 13], "600 K": [0.21, 0.28, 1.6, 11], "900 K": [1.2, 1.3, 1.7, 8.5]}}, "undoped_seebeck_coefficient_microvolt_per_K": {"300 K": 499, "600 K": 288, "900 K": 192}, "undoped_seebeck_coefficient_with_scattering_by_density_of_states_microvolt_per_K": {"300 K": 698, "600 K": 363, "900 K": 244}, "undoped_seebeck_coefficient_by_axis_microvolt_per_K": {"best conducting": {"300 K": 700, "600 K": 350, "900 K": 232}, "second": {"300 K": 547, "600 K": 354, "900 K": 247}, "third": {"300 K": 114, "600 K": 85, "900 K": 48}}, "undoped_conductivity_over_relaxation_time_1e18_per_ohm_m_s": {"300 K": 0.0019, "600 K": 0.29, "900 K": 1.7}, "undoped_conductivity_over_relaxation_time_by_axis_1e18_per_ohm_m_s": {"best conducting": {"300 K": 0.0023, "600 K": 0.33, "900 K": 2.0}, "second": {"300 K": 0.0021, "600 K": 0.33, "900 K": 1.7}, "third": {"300 K": 0.0015, "600 K": 0.21, "900 K": 1.2}}, "undoped_carriers_of_each_sign_per_cm3": {"300 K": 4e+16, "600 K": 8.1e+18, "900 K": 6.6e+19}, "fermi_level_below_the_valence_band_top_eV": {"300 K": [-0.09, -0.03, 0.04, 0.2], "600 K": [-0.14, -0.12, -0.01, 0.17], "900 K": [-0.12, -0.12, -0.07, 0.13]}, "conductivity_mass_in_electron_masses": {"300 K": [0.7, 0.7, 0.76, 1.2], "600 K": [0.93, 0.93, 0.98, 1.5], "900 K": [1.3, 1.4, 1.4, 1.9]}, "seebeck_mass_in_electron_masses": {"300 K": [1.4, 1.4, 1.4, 1.5], "600 K": [1.5, 1.5, 1.5, 1.5], "900 K": [1.6, 1.6, 1.6, 1.6]}, "highest_power_factor_over_relaxation_time_1e10_W_per_m_K2_s": {"300 K": 9.5, "600 K": 20, "900 K": 26}, "doping_at_that_power_factor_per_cm3": {"300 K": 1e+20, "600 K": 3e+20, "900 K": 5e+20}, "seebeck_coefficient_at_that_power_factor_microvolt_per_K": {"300 K": 144, "600 K": 163, "900 K": 166}, "gap_of_these_bands_eV": 0.41}, "structure": {"cell": {"a": 4.561, "b": 6.27, "c": 7.392, "alpha": 101.85, "beta": 106.78, "gamma": 100.58}, "sites": [["Fe", "2i", 0.0393, 0.2914, 0.4143], ["Fe", "2i", 0.1345, 0.3181, 0.0569], ["Fe", "2i", 0.3645, 0.028, 0.2328], ["Al", "2i", 0.0503, 0.6443, 0.272], ["Al", "2i", 0.4135, 0.6749, 0.0512], ["Si", "2i", 0.1802, 0.9771, 0.8876], ["Si", "2i", 0.2752, 0.0411, 0.5322], ["Si", "2i", 0.4582, 0.587, 0.6521]], "relaxed_in": "r²SCAN", "starting_structure": "a measured one from the Crystallography Open Database"}, "ground_state": {"method": "r²SCAN", "program": "dft", "energy_above_hull_meV_per_atom": 0, "magnetic_order": "none"}, "notes_on_the_results": {"notes": ["The undoped crystal's own electrons and holes change the coefficient by 10 μV/K or more up to 10¹⁹ per cm³ at 600 K and up to 10²⁰ at 900 K, and the second set's often at heavier doping and lower temperature too. Those values hang on the gap, and on giving electrons and holes the same relaxation time.", "The bands have a gap of 0.41 eV, against a gap of 0.41 eV without spin–orbit coupling.", "Within 0.3 eV of their top, the valence bands have maxima at a point near k = (−0.36, 0.35, 0.05) (2 valleys) and at the zone-boundary point k = (0, 0.5, 0) (one valley, 0.02 eV lower). Here k is in the reciprocal axes of the conventional cell. Valleys with a barrier of under 15 meV between them count as one. Where two bands cross, the interpolation can make the crossing look like a valley.", "The sums count the calculated bands' states within 1.2 eV of the band edges, with BoltzTraP2's limit on the Fermi function's argument (fd._FD_XMAX) set to 60. For the second set, our script finds the mean squared velocity at each energy in bins of 0.005 meV, on up to eight randomly shifted k-meshes.", "BoltzTraP2 interpolated the bands from 454 k-points that symmetry leaves distinct, and misses further points near the edges by about 1 meV. As a check, the sums were repeated with those further points in the interpolation, with other random shifts. That changes the given tables of Seebeck coefficients and conductivities by 1% or less, with a coefficient's size taken as at least 86 μV/K and at most 500."]}, "run_times": {"this_property": ["r²SCAN+SOC single point with band energies, 4 runs (16 atoms, 112 k-points): from 1.9 min (bands at 148 k-points) to 5.8 min (bands at 149 k-points) on 16 vCPUs, summing to 16 min.", "BoltzTraP2, band interpolation and Boltzmann transport, 2 runs (16 atoms, 14 bands): 28 s (454 irreducible k-points) and 33 s (490 irreducible k-points) on 4 vCPUs (AMD EPYC).", "BoltzTraP2, band interpolation and search for valleys (16 atoms, 14 bands, 454 irreducible k-points): 7 s on 4 vCPUs (Intel Xeon).", "Together these used 4.3 vCPU-hours."]}}